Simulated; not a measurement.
{"formula": "BaScMgSn2", "space_group": "I-4m2", "property": "Mössbauer parameters", "of": {"nucleus": "119Sn"}, "method": {"name": "r²SCAN", "program": "dft", "known_error": "In our tests its isomer shifts missed 27 measured ones by 0.12 mm/s on average, and its splittings were typically a quarter off, and too large for tin(II)."}, "notes": ["The parameters are for atoms at rest. Velocities are for the γ ray of 23.87 keV. The splitting has the sign of eQVzz, for the excited level's tabulated quadrupole moment Q of −132 mb (Stone, IAEA, INDC(NDS)-0833, 2021).", "The hyperfine field rests on the calculated magnetic order, leaves out its orbital and dipolar parts, and isn't given as a value. At Sb in Pd₂MnSb it was 15% too large (Phys. Rev. C 13, OSTI 7362589).", "The isomer shift is against CaSnO₃ or SnO₂, from the density at the nucleus by a straight line that is fitted to the measured shifts of 27 sites. How well it ranks similar crystals hasn't been tested.", "Spin–orbit coupling is left out, which can move the gradients at and beside Sn. In our tests it moved some heavy elements' by next to nothing, and Bi's in Bi₂Se₃ by over half.", "Where the asymmetry is near 1, the signs and Vzz's axis say little."], "caution": "Some of these results are doubtful; see the notes after them.", "structure": {"cell": {"a": 4.861, "c": 12.755}, "sites": [["Ba", "2a", 0, 0, 0], ["Sc", "2c", 0, 0.5, 0.25], ["Mg", "2d", 0, 0.5, 0.75], ["Sn", "4e", 0, 0, 0.3797]], "relaxed_in": "r²SCAN", "starting_structure": "a calculated one from the Alexandria database"}, "values": {"sites": {"Sn": {"isomer_shift_mm_per_s": 1.92, "quadrupole_splitting_mm_per_s": 1.86, "Vzz_1e21_V_per_m2": -20.2, "asymmetry": 0.84, "Vzz_axis": "at right angles to c", "contact_hyperfine_field_T": null}}}, "ground_state": {"method": "r²SCAN", "program": "dft", "energy_above_hull_meV_per_atom": 49, "magnetic_order": "ferromagnetic", "kind_of_order_is_decided_in_this_method": false}, "notes_on_the_results": {"notes": ["The run for the nuclei lost most of the crystal's weak moments, so its values aren't those of the magnetic state.", "At Sn the calculation gives a contact hyperfine field of zero.", "By Löwdin's projections, Sn's valence shell holds 1.48 s and 3.50 p electrons, of which the p orbital along the axis of Vzz holds 1.29 electrons, and the two across it 1.11 each on average. These counts move charge from anions to cations, so they compare only between sites with like neighbours, and to about 0.03 electron. In our tests an imbalance of under 0.2 electron followed the gradient poorly. In a few test crystals an s electron was worth about +3.6 mm/s of shift, and a p electron −0.4.", "The remaining notes are on the crystal's structure and ground state.", "The magnetic order is undecided, since the lowest states are too close to rank with confidence. DFT often gives a metal weak moments that the real one lacks, so this one's may not be real."]}, "run_times": {"this_property": ["r²SCAN single point with electric field gradients, 2 runs (5 atoms, spin-polarised): 91 s (3,087 k-points) and 97 s (1,600 k-points) on 16 vCPUs (AMD EPYC).", "r²SCAN single point (5 atoms, 576 k-points, spin-polarised): 52 s on 4 vCPUs (AMD EPYC).", "Together these used 54 vCPU-minutes."]}}